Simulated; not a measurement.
{"formula": "Mg3Pd", "space_group": "Cmcm", "property": "plasma frequency and Fermi velocity", "method": {"name": "r²SCAN", "program": "The DFT code and BoltzTraP2 26.3.1", "known_error": "In our tests on 28 metals, its plasma frequencies missed the measured ones by 13% in the median and were mostly too high, most of all in the magnets Fe and FeSn, at 1.7 and 2.6 times the measured."}, "notes": ["BoltzTraP2 interpolated the bands from 571 irreducible k-points. The sums over the Fermi surface are at 300 K, without spin–orbit coupling. The plasma frequency is Drude's, unscreened. All electrons are taken to have one mean free path λ, which isn't calculated. Correlations that make electrons heavier are left out."], "caution": "The crystal's structure or ground state is in some doubt; see the notes after the results.", "structure": {"cell": {"a": 3.902, "b": 9.848, "c": 8.205}, "sites": [["Mg", "4c", 0, 0.0531, 0.25], ["Mg", "8f", 0, 0.3531, 0.0614], ["Pd", "4c", 0, 0.7503, 0.25]], "relaxed_in": "r²SCAN", "starting_structure": "a calculated one from the Alexandria database"}, "values": {"plasma_frequency_eV": 6.76, "rms_fermi_velocity_1e5_m_per_s": 9.96, "resistivity_times_mean_free_path_1e-16_ohm_m2": 11.2, "lowest_plasma_frequency_eV": 5.83, "highest_plasma_frequency_eV": 7.78, "resistivity_times_mean_free_path_along_best_axis_1e-16_ohm_m2": 8.82, "resistivity_times_mean_free_path_along_worst_axis_1e-16_ohm_m2": 14.5}, "ground_state": {"method": "r²SCAN", "program": "dft", "energy_above_hull_meV_per_atom": 35, "magnetic_order": "none"}, "notes_on_the_results": {"notes": ["The plasma frequency is 7.78 eV along c, 6.52 along a and 5.83 along b, with a root mean square of 6.76. On their own k-mesh, these sums have 0.35 states per eV and atom at the Fermi level.", "The resistivity times λ is 8.82 × 10⁻¹⁶ Ω m² along c, 11.6 along a and 14.5 along b, with a harmonic mean of 11.2.", "The remaining notes are on the crystal's structure and ground state.", "Another structure of this formula, a measured one (COD 8102899) in space group P6_3cm, lies 32 meV per atom below the crystal."]}, "run_times": {"this_property": ["r²SCAN single point with band energies (8 atoms, 320 k-points, bands at 90 k-points): 28 s on 4 vCPUs (Intel Xeon).", "r²SCAN single point with band energies, 4 runs (8 atoms, 320 k-points): from 8 s (bands at 238 k-points) to 15 s (bands at 320 k-points) on 16 vCPUs (Intel Xeon), summing to 43 s.", "BoltzTraP2, band interpolation and Boltzmann transport, 3 runs (8 atoms, 6 bands): from 14 s (238 irreducible k-points) to 19 s (90 irreducible k-points) on 4 vCPUs (AMD EPYC), summing to 49 s.", "Together these used 17 vCPU-minutes."]}}